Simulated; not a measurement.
{"formula": "CrPSeS3", "space_group": "C2/m", "property": "altermagnetism and spin splitting", "method": {"name": "r²SCAN+rVV10", "program": "dft", "known_error": "Its classing of a given order agreed with a second analysis for all 137 antiferromagnets in our tests, so it is as sure as the calculated order and structure."}, "notes": ["These values belong to the calculated collinear order, which may well not be the real one, and another order would have others.", "The remaining notes are on the crystal's structure and ground state.", "Without a U, the gap in r²SCAN+rVV10 of a compound with moments on an open d shell can be several times too narrow.", "r²SCAN+rVV10 can choose the wrong magnetic order, or give one to a crystal that really has none."], "structure": {"cell": {"a": 11.202, "b": 7.388, "c": 6.185, "beta": 90.9}, "sites": [["Cr", "4g", 0, 0.24, 0], ["P", "4i", 0.1979, 0, 0.837], ["Se", "4i", 0.3978, 0, 0.7947], ["S", "4i", 0.1262, 0, 0.1467], ["S", "8j", 0.1347, 0.2312, 0.7042]], "relaxed_in": "r²SCAN+rVV10", "starting_structure": "a calculated one from the Open Quantum Materials Database"}, "values": {"is_altermagnet": false, "largest_spin_moment_within_a_sphere_μB": 2.72}, "ground_state": {"method": "r²SCAN+rVV10", "program": "dft", "energy_above_hull_meV_per_atom": 0, "magnetic_order": "antiferromagnetic"}, "notes_on_the_results": {"notes": ["In the calculated order, spins are parallel out to 3.84 Å, and opposed in all of the Cr–Cr pairs at 5.60 Å and in none at 6.18 Å. The real crystal's pattern can be another.", "It isn't an altermagnet, since a translation takes one spin's atoms to the other's, which makes the two spins' bands the same at every k-point. None of the orders that were searched is one."]}}